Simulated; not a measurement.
{"what": "The least recoil energy that knocks SiBr off a surface, as in sputtering and in the ion step of plasma atomic layer etching", "surface": "Si(111), with one H on each top Si atom, then modified (H replaced by Br: 1 in the cell, or 0.9 per nm²)", "kick": "It's given to the group SiBr, led by its Si, along the outward normal. All its atoms get the same velocity, whereas a real collision usually hits one. Of a recoil of the Si alone, only 26% would be the motion of the group as a whole, so its threshold could be quite different.", "series": "Other records change the material, its ending, the modifier, its coverage, the kicked atoms or the angle.", "method": "Born–Oppenheimer molecular dynamics in plane-wave PAW DFT, with r²SCAN in VASP, a cutoff of 400 eV and no dipole correction. It has a shifted 2×2 mesh, Gaussian smearing of 0.08 eV, whose free energy it follows, and the PAW files Br, H and Si.", "search": "The kicked atoms are given one common velocity, and the rest start still, at 0 K. Velocity Verlet moves them on VASP's forces, with no thermostat and a time step that keeps each move under about 0.1 Å. As bonds stretch, the electrons are solved again from spin-polarised starts, and a lower state is taken. A trial near the threshold then goes back to about where that state became the lower. The energy that it still gains is added to the outward motion of the kicked atoms and their ligands. A trial ends once the leading atom has turned back, or has come clear, with whatever it carries, by 2.5 Å more than the covalent radii's sum and at least 4 Å, or by 0.8 Å less once it's over the whole slab and pulled by under 0.2 eV/Å. One that does neither in 1.6 ps or 700 steps, or that nears the slab's next image, counts as not leaving. One that is clear counts as leaving if it has energy to spare. That is its kinetic energy along the normal, less the binding that remains and the numerical drift of the total energy, of which a hot molecule, or one with atoms that weren't kicked, is charged only its rise's share. The binding comes from the slab and the fragment calculated apart, each neutral and as it stands. Kicks are tried until one that takes it off and one that doesn't lie within 6%. That assumes that a stronger kick never does less, which can fail where the atom runs into others or can take them with it. Where that seemed likely, a weaker kick was tried too.", "limits": "This is one site and one direction, and counts only the first flight. What leaves is taken to be neutral, and the electrons stay in their lowest state that was found. Their total spin is free to change, which a real flight may be too quick for, and would then cost more. There are no vibrations, which would spread the threshold, and no spin–orbit coupling, which would lower it for a heavy open-shell atom. It isn't the ion energy at which sputtering begins, since an ion passes on only part of its energy, and that has to be turned outwards.", "check_against_measurements": "Three thresholds in r²SCAN were checked against electron-beam damage. A threshold's largest part is the energy to free an atom, which was checked by 24 elements' cohesive energies, without zero-point or spin–orbit terms. In r²SCAN those are a mean of 0.36 eV (6%) off, and the differences between elements 0.51 eV (25%), of which 94% have the right sign. The three thresholds meet the marks that were set beforehand, but those differences miss theirs, of 20%, so a comparison between elemental solids is rough. Si's own cohesive energy is 4.67 eV, 0.2% over its sublimation enthalpy at 298 K (CODATA, 1989). Its bonds to other elements weren't checked.", "slab": "BrH₁₇Si₅₄, over 115 Å². The slab was cut from the bulk crystal, with 3 bilayers and an H-capped back. The lowest bilayer and its H are held. The modified layer is the lowest, in r²SCAN+rVV10 in our DFT code, of those that learned potentials proposed after 4,604 trial structures. A plasma leaves a layer that is less ordered, and often thicker. Its lattice is r²SCAN+rVV10's, from our DFT code. Its free atoms were relaxed in r²SCAN in VASP, to a largest force of 0.04 eV/Å.", "threshold_in_r²SCAN": {"eV": 18.3, "between_eV": [17.78, 18.78], "found": "as the middle of those two kicks, to within 2.7%", "the_Si_leaves_just_above_it_as": "SiBr, so stretched that it may come apart", "ratio_to_the_frozen_removal_energy": 2.9}, "doubts": ["Some of these results are doubtful; see the notes after them."], "the_kicked_atoms": {"about": "In r²SCAN, before the kick. Bonds are judged by distance, up to 1.25 times the covalent radii's sum, but none is counted between a compound's cations, and only one for an H on a non-metal. Bader's charges scatter by about 0.1 e between like atoms, and divide a bond between the host's own atoms unreliably.", "kicked_mass_Da": 108.0, "depth_of_the_Si_under_the_highest_atom_Å": 2.26, "bonds_to_the_rest_Å": {"Si–Si": [2.34, 2.34, 2.34]}, "bonds_within_the_group_Å": {"Si–Br": [2.26]}, "Bader_charges_e": {"the_kicked_Si": 0.43, "the_whole_group": -0.24, "mean_of_the_atoms_that_hold_it": {"Si": 0.03}}, "the_slab's_gap_on_these_k_points_eV": 1.46}, "frozen_removal_energy": {"about": "The energy to take the kicked atoms far away with every atom frozen, theirs and the slab's, as single points on the r²SCAN structure. The slab and the free atoms are each neutral, and each the lowest that a few starting spins led to. The other methods start from r²SCAN's electronic states, and only rVV10 has long-range dispersion. Nothing relaxes, so it's more than a desorption energy.", "eV": {"r²SCAN": 6.31, "r²SCAN+rVV10": 6.57, "PBEsol": 6.15, "RPBE": 5.34, "HSE06": 6.43}, "the_methods": "agree that it costs energy", "spread_eV": 1.23, "spread_%_of_r²SCAN's": 19.5, "moments_in_r²SCAN_μB": {"free SiBr": 1, "the slab that is left": 0.0}, "note": "A level of the slab's is partly filled, by the smearing or at only some k-points, so its moment isn't an isolated vacancy's."}, "trials_in_r²SCAN": [{"kick_eV": 9.133, "outcome": "the Si turned back", "kicked_atoms_that_tore_off_the_Si": ["Br"], "after_fs": 84, "steps_calculated": 39, "highest_rise_of_the_group's_centre_Å": 2.34, "gained_by_changes_of_spin_state_eV": 0.01, "drift_of_the_total_energy_%_of_the_kick": 0.7}, {"kick_eV": 11.42, "outcome": "the Si turned back", "kicked_atoms_that_tore_off_the_Si": ["Br"], "after_fs": 78, "steps_calculated": 39, "highest_rise_of_the_group's_centre_Å": 2.55, "gained_by_changes_of_spin_state_eV": 0.01, "drift_of_the_total_energy_%_of_the_kick": 0.6}, {"kick_eV": 14.28, "outcome": "the Si turned back", "kicked_atoms_that_tore_off_the_Si": ["Br"], "after_fs": 75, "steps_calculated": 42, "highest_rise_of_the_group's_centre_Å": 2.86, "gained_by_changes_of_spin_state_eV": 0.01, "drift_of_the_total_energy_%_of_the_kick": 0.5}, {"kick_eV": 17.78, "outcome": "the Si turned back", "kicked_atoms_that_tore_off_the_Si": ["Br"], "others_that_flew_clear_and_were_taken_out": ["Br, with 7.16 eV along the normal"], "after_fs": 114, "steps_calculated": 61, "highest_rise_of_the_group's_centre_Å": 3.84, "gained_by_changes_of_spin_state_eV": 0.02, "drift_of_the_total_energy_%_of_the_kick": 0.4}, {"kick_eV": 18.78, "outcome": "SiBr leaves, and is so stretched that it may come apart", "kicked_atoms_that_tore_off_the_Si": ["Br"], "after_fs": 122, "steps_calculated": 66, "highest_rise_of_the_group's_centre_Å": 4.57, "kinetic_energy_along_the_normal_eV": 7.65, "binding_that_remains_eV": 0.2, "spare_eV": 7.35, "gained_by_changes_of_spin_state_eV": 0.03, "drift_of_the_total_energy_%_of_the_kick": 0.5}, {"kick_eV": 19.84, "outcome": "SiBr leaves", "after_fs": 100, "steps_calculated": 57, "highest_rise_of_the_group's_centre_Å": 4.77, "kinetic_energy_along_the_normal_eV": 9.72, "binding_that_remains_eV": 0.12, "spare_eV": 9.51, "gained_by_changes_of_spin_state_eV": 0.01, "drift_of_the_total_energy_%_of_the_kick": 0.5}, {"kick_eV": 22.13, "outcome": "SiBr leaves", "after_fs": 83, "steps_calculated": 66, "highest_rise_of_the_group's_centre_Å": 4.41, "kinetic_energy_along_the_normal_eV": 12.94, "binding_that_remains_eV": 0.11, "spare_eV": 12.73, "gained_by_changes_of_spin_state_eV": 0.02, "drift_of_the_total_energy_%_of_the_kick": 0.4}], "the_slowest_flight_that_left": {"about": "In r²SCAN, after the kick of 18.78 eV. The rise, the kinetic energy and the pull are along the normal, for the centre of mass of the kicked atoms with any ligands that hung on them, less any that have broken away. Their moment is that within the PAW spheres, which hold only part of it.", "columns": ["fs", "rise_Å", "kinetic_energy_eV", "the_cell's_potential_energy_eV", "pull_back_eV_per_Å", "moment_μB"], "rows": [[9.09, 0.52, 17.87, 0.88, 3.33, 0.0], [18.56, 1.04, 15.67, 2.73, 4.77, 0.0], [28.31, 1.54, 13.38, 4.48, 3.96, 0.0], [38.43, 2.02, 11.96, 5.66, 2.55, 0.22], [50.73, 2.57, 10.79, 6.79, 2.06, 0.14], [61.79, 3.05, 9.81, 7.85, 2.02, 0.16], [73.42, 3.52, 8.94, 8.98, 1.53, 0.18], [87.69, 4.08, 8.27, 10.02, 0.89, 0.16], [100.46, 4.57, 7.93, 10.48, 0.53, 0.16]], "hardest_pull_eV_per_Å": 4.82, "at_a_rise_of_Å": 1.13, "as_SiBr_comes_clear": {"angle_from_the_normal_deg": 0, "kinetic_energy_of_its_sideways_motion_eV": 0.0, "kinetic_energy_of_its_rotation_and_vibration_eV": 0.13, "kinetic_energy_of_the_slab_eV": 0.8, "largest_move_of_an_atom_of_the_slab_Å": 0.39}}, "tests_of_the_method": {"The frozen removal energy in r²SCAN on a Γ-centred 3×3 mesh": {"eV": 6.31, "difference_eV": 0.0, "difference_%": 0.0}}, "structure": {"about": "In Å, with atoms counted from 0.", "cell": [[11.531, 0.0, 0.0], [-5.766, 9.986, 0.0], [0.0, 0.0, 24.7]], "symbols": ["Si", "Si", "Si", "Si", "Si", "Si", "Si", "Si", "Si", "Si", "Si", "Si", "Si", "Si", "Si", "Si", "Si", "Si", "H", "H", "H", "H", "H", "H", "H", "H", "H", "Si", "Si", "Si", "Si", "Si", "Si", "Si", "Si", "Si", "Si", "Si", "Si", "Si", "Si", "Si", "Si", "Si", "Si", "Si", "Si", "Si", "Si", "Si", "Si", "Si", "Si", "Si", "Si", "Si", "Si", "Si", "Si", "Si", "Si", "Si", "Si", "H", "H", "H", "H", "H", "H", "H", "Br", "H"], "positions": [[1.922, 7.767, 3.496], [5.766, 1.11, 3.496], [3.844, 4.438, 3.496], [5.766, 7.767, 3.496], [9.609, 1.11, 3.496], [7.687, 4.438, 3.496], [-1.922, 7.767, 3.496], [1.922, 1.11, 3.496], [0.0, 4.438, 3.496], [0.0, 6.658, 4.28], [3.844, 0.0, 4.28], [1.922, 3.329, 4.28], [3.844, 6.658, 4.28], [7.687, 0.0, 4.28], [5.766, 3.329, 4.28], [-3.844, 6.658, 4.28], [0.0, 0.0, 4.28], [-1.922, 3.329, 4.28], [1.922, 7.767, 2.0], [5.766, 1.11, 2.0], [3.844, 4.438, 2.0], [5.766, 7.767, 2.0], [9.609, 1.11, 2.0], [7.687, 4.438, 2.0], [-1.922, 7.767, 2.0], [1.922, 1.11, 2.0], [0.0, 4.438, 2.0], [3.84, 6.66, 6.628], [7.687, -0.001, 6.628], [5.763, 3.329, 6.629], [-3.844, 6.66, 6.629], [-5.766, 9.988, 6.63], [-1.921, 3.329, 6.629], [0.002, 6.66, 6.628], [3.843, 0.002, 6.63], [1.921, 3.33, 6.63], [1.921, 5.548, 7.418], [-0.001, 8.878, 7.418], [3.843, 2.22, 7.418], [5.764, 5.55, 7.409], [3.844, 8.878, 7.418], [7.687, 2.219, 7.41], [-1.922, 5.55, 7.409], [-3.844, 8.878, 7.418], [0.0, 2.22, 7.418], [5.753, 5.557, 9.762], [3.843, 8.879, 9.769], [7.686, 2.208, 9.762], [-1.911, 5.557, 9.762], [-3.845, 8.878, 9.77], [-0.001, 2.221, 9.77], [1.921, 5.55, 9.769], [-0.001, 8.879, 9.769], [3.843, 2.221, 9.77], [3.841, 4.438, 10.537], [1.921, 7.769, 10.532], [5.762, 1.111, 10.537], [7.686, 4.44, 10.476], [5.765, 7.772, 10.537], [9.611, 1.111, 10.537], [0.001, 4.438, 10.537], [-1.923, 7.772, 10.536], [1.921, 1.112, 10.532], [3.84, 4.445, 12.031], [1.921, 1.112, 12.027], [9.606, 1.108, 12.031], [0.002, 4.445, 12.031], [1.921, 7.769, 12.027], [5.76, 7.769, 12.031], [-1.918, 7.769, 12.031], [7.686, 4.441, 12.733], [5.767, 1.107, 12.031]], "held_atoms": [0, 1, 2, 3, 4, 5, 6, 7, 8, 9, 10, 11, 12, 13, 14, 15, 16, 17, 18, 19, 20, 21, 22, 23, 24, 25, 26], "kicked_atoms": [57, 70], "direction_of_the_kick": [0, 0, 1], "moves_of_over_0.2_Å_by_the_end_of_the_trial_at_18.78_eV": {"Si 39": [0.07, -0.04, 0.26], "Si 41": [0.0, 0.06, 0.28], "Si 42": [-0.05, -0.03, 0.28], "Si 45": [0.17, -0.1, 0.31], "Si 47": [-0.04, 0.2, 0.33], "Si 48": [-0.19, -0.07, 0.33], "Si 57": [-0.09, 0.05, 3.91], "Br 70": [0.0, -0.01, 5.9]}}, "notes_on_the_results": {"doubts": ["A kick of 9.133 eV already tears Br off the Si, which stays. So the kick that the Si needs doesn't show how strongly it's held."]}, "run_times": ["r²SCAN relaxation in VASP (72 atoms): 152 s on 32 vCPUs (Intel Xeon).", "single point in VASP (r²SCAN), 7 runs (70 to 72 atoms): 88 to 474 s each on 32 vCPUs (AMD EPYC, Intel Xeon).", "single points of a free atom or molecule in VASP, in several spin states (r²SCAN), 4 runs (2 atoms): 75 to 149 s each on 16 vCPUs (AMD EPYC, Intel Xeon).", "a leg of a r²SCAN trajectory in VASP, 13 runs (72 atoms): 531 to 5,167 s each on 32 vCPUs (AMD EPYC, Intel Xeon).", "single points in VASP (r²SCAN, r²SCAN+rVV10, PBEsol, RPBE), 2 runs (70 to 72 atoms): 123 to 179 s each on 32 vCPUs (AMD EPYC).", "single points of a free atom or molecule in VASP, in several spin states (r²SCAN, r²SCAN+rVV10, PBEsol, RPBE) (2 atoms): 91 s on 16 vCPUs (AMD EPYC).", "r²SCAN single point in VASP, with Bader's charges by critic2 (72 atoms): 109 s on 32 vCPUs (Intel Xeon).", "single points in VASP (r²SCAN, HSE06), 2 runs (70 to 72 atoms): 426 to 513 s each on 32 vCPUs (AMD EPYC, Intel Xeon).", "single points of a free atom or molecule in VASP, in several spin states (r²SCAN, HSE06) (2 atoms): 88 s on 16 vCPUs (AMD EPYC)."]}